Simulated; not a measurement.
{"formula": "CaY3Ir", "space_group": "P2_1/m", "property": "electric field gradients and quadrupole couplings", "method": {"name": "r²SCAN", "program": "dft", "known_error": "These runs use the DFT code's usual PAW data, as the ground state did."}, "notes": ["The gradients are for atoms at rest. Vzz is the tensor's principal value of largest size. A coupling is the size of eQVzz/h, for the isotope's tabulated quadrupole moment Q (Stone, IAEA, INDC(NDS)-0833, 2021). A site's number counts its element's sites in the structure's order.", "Spin–orbit coupling is left out, which can move the gradients at and beside Ir. In our tests it moved some heavy elements' by next to nothing, and Bi's in Bi₂Se₃ by over half.", "The gradients are those of the magnetic state, whose order, uneven filling of the orbitals or slight distortion can give a site a gradient or an asymmetry that the structure's symmetry forbids. Where it makes a site's atoms differ, the largest is given. An NQR line leaves out the hyperfine field of that order, which would split it."], "caution": "Some of these results are doubtful; see the notes after them.", "values": {"sites": {"Ca": {"Vzz_1e21_V_per_m2": -1.11, "asymmetry": 0.15, "isotope": "43Ca", "quadrupole_coupling_size_MHz": 1.09, "highest_NQR_line_MHz": 0.234}, "Y1": {"Vzz_1e21_V_per_m2": 3.79, "asymmetry": 0.2}, "Y2": {"Vzz_1e21_V_per_m2": 4.07, "asymmetry": 0.67}, "Y3": {"Vzz_1e21_V_per_m2": 7.23, "asymmetry": 0.13}, "Ir": {"Vzz_1e21_V_per_m2": -23.4, "asymmetry": 0.51, "Vzz_axis": "at 49° to its shortest bond (to Y)", "isotope": "191Ir", "quadrupole_coupling_size_MHz": 462, "highest_NQR_line_MHz": 241}}}, "structure": {"cell": {"a": 9.053, "b": 3.758, "c": 9.273, "beta": 104.63}, "sites": [["Ca", "2e", 0.0243, 0.25, 0.1855], ["Y", "2e", 0.1998, 0.25, 0.5844], ["Y", "2e", 0.3394, 0.25, 0.9764], ["Y", "2e", 0.5958, 0.25, 0.6658], ["Ir", "2e", 0.5962, 0.25, 0.2359]], "relaxed_in": "r²SCAN", "starting_structure": "a calculated one from the Open Quantum Materials Database"}, "ground_state": {"method": "r²SCAN", "program": "dft", "energy_above_hull_meV_per_atom": 48, "magnetic_order": "ferromagnetic", "kind_of_order_is_decided_in_this_method": false}, "notes_on_the_results": {"notes": ["The gradient at Ir is less sure than the known error says.", "At Ca, Y1, Y2 and Y3, a coarser mesh of k-points may change the gradient by up to a quarter, or by 0.04 × 10²¹ V/m² where it is small.", "The remaining notes are on the crystal's structure and ground state.", "DFT often gives a metal weak moments that the real one lacks, so this one's may not be real."]}, "run_times": {"this_property": ["r²SCAN single point with electric field gradients (10 atoms, 1,296 k-points, spin-polarised): 8.3 min on 16 vCPUs (Intel Xeon).", "r²SCAN single point with electric field gradients on a coarser k-mesh as a check (10 atoms, 630 k-points, spin-polarised): 2.7 min on 16 vCPUs (Intel Xeon).", "Together these used 2.9 vCPU-hours."]}}